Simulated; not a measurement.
{"property": "migration barrier of a dopant or an impurity", "host": "ZnSe", "host_structure": "zinc-blende", "guest": "Si", "defect": "interstitial Si", "charge": 0, "unpaired_electrons": 0, "choice_of_charge": "A rough first look in r²SCAN tried the charges +4, +2 and 0. This one was taken as the lowest of those over part of the gap. It needn't be the stable one at a given Fermi level.", "definition": "The highest point of the lowest path that was found on which the guest can travel without end in at least one direction, counted from the defect's lowest form (a form is a relaxed local minimum), at a fixed charge and spin. As for diffusion in equilibrium, the path needn't pass through that form, though a guest that starts there has to get out of it first. The guest may take a host atom's site while that atom stays beside it (within 3.3 Å for the lowest form, unless the path has a lower one, and about 4.7 Å on the way, or 0.3 Å more in the larger cell). It leaves out the energy to form the defect, and any trapping at others.", "method": "Plane-wave PAW DFT in our DFT code, on the host's r²SCAN lattice, with the supercell fixed and all atoms free. Forms were relaxed from many starts and joined by climbing-image elastic bands, in r²SCAN at 420 eV, in 64 sites with 2×2×2 k-points. The search then went on from its low forms and hops in 128 sites with one mean-value k-point. In all it took 148 relaxations and 102 bands in r²SCAN. r²SCAN's barrier is from single points on the deciding structures, at 520 eV with 2×2×2 k-points. HSE06's adds to each of those the change from r²SCAN to HSE06 in the 64-site cell, where both relaxed the forms and the bands. HSE06 had no search of its own. The barrier has no spin polarisation. Single points at 420 eV, with the searches' k-points, then tested the lowest form and the highest saddle against r²SCAN's triplet and, if that lay under 2.5 eV above, against a start with opposite spins. Warnings about magnetism can come from those. There is no zero-point, thermal, spin–orbit or added dispersion term.", "known_errors": "Against measured barriers of interstitials, r²SCAN missed 13 in covalent semiconductors, mostly silicon, by 0.11 eV on average (at worst 0.75 too low); 5 of H, Li and He in TiO₂, SnO₂ and In₂O₃ by 0.42 eV on average (at worst 1.15 too low); and 10 loosely measured ones, most in nitrides, by 0.43 eV on average (at worst 1.15 too low). HSE06 did about as well. None was of a halogen or in HfO₂, ZrO₂ or Al₂O₃, and a measured barrier can include trapping or be along a harder direction. The search can miss a lower form or path. A second one, with other random starts and twice the effort, moved 3 of 97 barriers by over 0.1 eV. VASP, on the same structures, came within 0.02 eV of 18 r²SCAN barriers of closed-shell defects in hosts with a gap, on average, and 0.11 at worst.", "migration_barrier_eV": {"r2SCAN": 0.67, "HSE06": 0.66}, "r2SCAN_barrier_is_for_travel": "in all three dimensions", "directions": {"about": "These are r²SCAN's as relaxed, and those by extent count from form A. Directions and planes are in the conventional cell, and stand for their equivalents, which together may span more dimensions than one path does. All but the lowest had a lighter search, and so are upper bounds.", "r2SCAN_barriers_by_extent_of_travel_eV": {"in all three dimensions": 0.63}}, "path": {"about": "Structures and energies here are r²SCAN's as relaxed, before the final single points, and energies count from form A. A letter stands for all of a form's copies by symmetry, and a hop may be taken either way. Up to five of the lowest forms are listed, with those on the path. Other atoms than those named may lie well off their sites.", "forms": {"A": {"r2SCAN_energy_eV": 0.0, "is": "Si between the sites, with a displaced Zn atom 2.2 Å from it. Nearest to the guest are 2 Zn at 2.24 to 2.39 Å and 2 Se at 2.38 to 2.41 Å."}, "B": {"r2SCAN_energy_eV": 0.03, "is": "Si 0.8 Å from a site of Se, with a displaced Se atom 2.2 Å from it. Nearest to the guest are 1 Se at 2.20 Å and 2 Zn at 2.28 to 2.31 Å."}, "C": {"r2SCAN_energy_eV": 0.28, "is": "Si between the sites. Nearest to the guest are 1 Zn at 2.22 Å and 3 Se at 2.66 to 2.67 Å."}, "D": {"r2SCAN_energy_eV": 0.31, "is": "Si between the sites. Nearest to the guest are 2 Zn at 2.27 to 2.36 Å, 1 Se at 2.29 Å and 1 Se at 2.56 Å."}, "E": {"r2SCAN_energy_eV": 0.79, "is": "Si between the sites. Nearest to the guest are 1 Zn at 2.26 Å and 2 Se at 2.50 to 2.58 Å."}}, "hops": [{"hop": 1, "between": ["A", "B"], "largest_moves": "Si by 1.4 Å, Se by 1.2 Å, Zn by 1.1 Å and Zn by 1.0 Å", "r2SCAN_energies_along_it_eV": [0.04, 0.16, 0.24, 0.27, 0.21, 0.09, 0.06]}, {"hop": 2, "between": ["B", "B"], "largest_moves": "Se by 1.1 Å and Si by 1.1 Å", "r2SCAN_energies_along_it_eV": [0.03, 0.03, 0.12, 0.63, 0.23, 0.03], "is_the_highest": true}, {"hop": 3, "between": ["B", "B"], "largest_moves": "Se by 1.3 Å", "r2SCAN_energies_along_it_eV": [0.02, 0.07, 0.14, 0.08, 0.03]}], "a_sequence_of_hops_that_repeats": [1, 2, 3, 1], "at_the_highest_saddle": "Nearest to the guest are 1 Se at 2.24 Å, 1 Zn at 2.28 Å and 2 Zn at 2.61 Å."}, "other_spins_with_energies_over_this_lowest_form": [{"unpaired_electrons": 2, "lowest_form_eV": {"r2SCAN_in_the_smaller_cell": 0.52}, "top_of_its_path_eV": {"r2SCAN_in_the_smaller_cell": 0.81}}], "r2SCAN_as_relaxed_by_sites_in_the_supercell_eV": {"64": 0.68, "128": 0.63, "64, for the larger cell's form and saddle": 0.68}, "structures": {"about": "The cells are the host's r²SCAN ones. The atoms are those within 4.5 Å of the guest, in Å from it, as r²SCAN relaxed them. The saddle needn't lie beside the lowest form.", "space_group": "F-43m (216)", "conventional_cell_ang": [[5.666, 0.0, 0.0], [0.0, 5.666, 0.0], [0.0, 0.0, 5.666]], "supercell_ang": [[0.0, 11.332, 11.332], [11.332, 0.0, 11.332], [11.332, 11.332, 0.0]], "lowest_form": ["Si 0.00 0.00 0.00", "Zn -0.61 0.57 -2.08", "Se 0.94 1.99 0.91", "Zn 1.61 -1.71 -0.43", "Se -2.04 -1.00 0.82", "Se 1.00 -1.16 -2.83", "Zn 2.41 0.44 2.15", "Zn -0.56 -2.49 2.11", "Se 0.86 -0.97 3.45", "Se 3.70 -0.91 0.58", "Se 0.80 -3.80 0.57", "Zn 2.21 3.26 -0.85", "Zn -0.69 3.39 2.08", "Zn -3.48 0.56 2.05", "Se -2.24 2.11 -2.68", "Zn -3.36 -2.31 -0.89", "Se -2.03 1.91 3.46"], "highest_saddle": ["Si 0.00 0.00 0.00", "Se -0.15 -1.58 -1.58", "Zn -2.08 0.67 0.67", "Zn 1.18 -2.24 0.63", "Zn 1.18 0.63 -2.24", "Se -0.47 2.16 2.15", "Se 2.47 -0.79 2.13", "Se 2.47 2.13 -0.79", "Zn 0.96 0.68 3.46", "Zn 0.96 3.47 0.67", "Zn 3.80 0.63 0.63", "Se -3.37 -0.80 2.08", "Se -3.37 2.08 -0.81", "Se -0.42 -3.57 1.98", "Se -0.42 1.99 -3.57", "Zn -2.15 -2.48 -2.48", "Zn -1.86 -2.19 3.43", "Zn -1.86 3.43 -2.19"]}, "warnings_in_any_run_including_those_set_aside": {"cutoff_below_recommended": "The cutoff of 420 eV is below the recommended 500 eV.", "neb_end_point": "The last end point has a residual force of 0.0737 eV/Å, so the barrier from this end point is underestimated.", "lost_moment": "An atom or the cell lost its initial magnetic moment."}, "run_times": ["a first look at one charge, with several r²SCAN relaxations side by side, in our DFT code (65 atoms): 1,285 s on 16 vCPUs (AMD EPYC).", "a stretch of the search, which is many r²SCAN relaxations and elastic bands, in our DFT code, 7 runs (65 to 129 atoms): 2,891 to 6,878 s each on 16 vCPUs (AMD EPYC, Intel Xeon).", "r²SCAN single point, in our DFT code, 6 runs (65 atoms): 27 to 82 s each on 16 vCPUs (AMD EPYC).", "a stretch of the search, which is many r²SCAN relaxations and elastic bands, in our DFT code, 4 runs (65 atoms): 6,064 to 6,425 s each on 32 vCPUs (AMD EPYC).", "r²SCAN single point, at the higher cutoff and on the finer mesh, in our DFT code, 3 runs (129 atoms): 182 to 205 s each on 16 vCPUs (AMD EPYC).", "relaxations in r²SCAN and then in HSE06, in our DFT code, 2 runs (65 atoms): 314 to 377 s each on 16 vCPUs (AMD EPYC).", "elastic bands in r²SCAN and then in HSE06, with their ends' relaxations, in our DFT code (65 atoms): 2,158 s on 16 vCPUs (AMD EPYC).", "HSE06 single point, in our DFT code (65 atoms): 287 s on 16 vCPUs (AMD EPYC).", "r²SCAN single points that test a closed shell against spin-polarised states, in our DFT code (129 atoms): 499 s on 16 vCPUs (AMD EPYC).", "r²SCAN and HSE06 single points that test a closed shell against spin-polarised states, in our DFT code, 2 runs (65 atoms): 1,452 to 2,015 s each on 16 vCPUs (AMD EPYC).", "r²SCAN and HSE06 single points that test a closed shell against spin-polarised states, in our DFT code (65 atoms): 1,423 s on 32 vCPUs (AMD EPYC)."]}